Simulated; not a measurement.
{"material": "amorphous Si₀.₈Hf₀.₂O₂ on Si", "family": "amorphous insulators on silicon, germanium and other cubic channels", "design": {"channel": "Si", "host": "Si", "guest": "Hf", "share": 0.2, "nitrogen": 0}, "what": "one periodic stack of amorphous Si₀.₈Hf₀.₂O₂ and Si(001), with two interfaces", "formula": "Hf8O96Si120", "method": "A stack is periodic, with two abrupt interfaces on Si(001), and has no native oxide, interlayer, hydrogen or fixed charge. The insulator has just enough extra anions to take the electrons of the faces' cut bonds. The insulator was melted and quenched between the faces by the learned potential PET-MAD, with every mass set to 25 u, under restraints that keep the channel whole, its back bonds free of anions, the anions apart and the film unpolarised. Then r²SCAN relaxed it for up to about eight steps at one k-point, with the channel's inner planes held, and lined up the two sides by the potentials at their atoms. The insulator's edges are medians over 6 cells of the glass alone, which PET-MAD quenched and r²SCAN relaxed. They are from PBE0 with 1/ε∞ of exact exchange, in one snapshot of PET-MAD's zero-point and 300 K vibrations. The channel's edges are HSE06's at r²SCAN's lattice, with the valence edge raised as spin–orbit coupling raises r²SCAN's. The code is our DFT code, but for the channel's lattice and spin–orbit shift and the glass's ε∞, which are VASP's.", "check_against_measurements": {"summary": "This method failed its check, against internal photoemission from one group on 12 channels and photoemission from seven groups on silicon. Between channels, a change in the insulator's conduction edge over the channel's valence edge was 0.68 eV off (root mean square), where 0.5 was allowed and predicting no change gives 0.70. A change of insulator was 0.69 eV off for electrons, against 0.64, and 0.87 for holes, against 0.92. Without silica, both were about twice as far off as predicting no change. Against internal photoemission, the conduction edges of insulators other than silica lay 0.5 eV too low on silicon, on average, and 0.5 eV too high on germanium. Barriers for holes were 0.7 eV too high on average, and Al₂O₃'s and HfO₂'s on silicon 0.9 to 2.3 eV too high. Nine of the alloy channels weren't compared, SiGe among them. The channel's gap, which the barrier for electrons subtracts, is unchecked, as are the density, the permittivity and the bonds.", "properties": {}}, "caveats": ["The potential feels no long-range field, and it sets where the ions near the interface end up, and so the interface's dipole. Melting eight pairs again in r²SCAN moved their mean barriers by up to 0.7 eV, and the standard errors leave that out.", "A stack has a gap if r²SCAN gives it over 0.3 eV at its one k-point. The others are averaged in, and the mean is unsound if they are the majority.", "By our own rule, a cell is partly crystallised if its cations' strongest Bragg peak is over half a perfect crystal's. Glassy ones have 0.15 to 0.4 of it, and some lie between.", "The hybrid's gaps of these glasses can miss those of real films by about 2 eV either way. Silica's is 9.9 eV against a measured 8.9 (Afanas'ev and Stesmans, 2000)."], "against_photoemission": "This very pair wasn't compared. In the check's Si₀.₆Hf₀.₄O₂ on Si, the insulator's conduction edge over the channel's valence edge is 0.28 eV above one group's measured value, and the barrier for holes is 1.22 eV above one group's measured value. In the check's SiO₂ on Si, the insulator's conduction edge over the channel's valence edge is 0.11 eV below the median of 3 series of measurements (whose values span 0.2 eV), and the barrier for holes is 1.13 eV above the median of 5 series of measurements (whose values span 0.5 eV). This design may miss by another amount.", "this_stack": {"electron_barrier_ev": 2.739, "hole_barrier_ev": 5.099, "r2scan_gap_at_one_k_point_ev": 1.075}, "mean_of_all_stacks": {"electron_barrier_ev": 2.682, "hole_barrier_ev": 5.157, "percent_with_a_gap": 100.0}, "partly_crystallised": false, "strongest_bragg_peak_of_the_cations": 0.277, "mean_atom_of_the_channel_faces": {"bonds_to_insulator_anions": 2.0, "bonds_to_insulator_cations": 0.0, "bonds_along_the_face": 0.0, "share_with_under_four_bonds": 0.0}, "largest_force_left_ev_angstrom": 0.111, "quench_ps": 13.8, "structure_from_learned_potential": {"lattice_angstrom": [[10.88, 0.0, 0.0], [0.0, 10.88, 0.0], [0.0, 0.0, 31.118]], "sites_fractional": [["Si", 0.9746, 0.001, 0.4397], ["Si", 0.2997, 0.2751, 0.438], ["Si", 0.9672, 0.4742, 0.4412], ["Si", 0.2605, 0.7969, 0.4417], ["Si", 0.4877, 0.9836, 0.443], ["Si", 0.7666, 0.257, 0.4372], ["Si", 0.4769, 0.5002, 0.4292], ["Si", 0.7786, 0.786, 0.4386], ["Si", 0.1281, 0.3733, 0.4008], ["Si", 0.3893, 0.1259, 0.394], ["Si", 0.1227, 0.8944, 0.3955], ["Si", 0.3579, 0.642, 0.3935], ["Si", 0.6265, 0.3781, 0.3946], ["Si", 0.8709, 0.1265, 0.3907], ["Si", 0.6257, 0.8785, 0.3958], ["Si", 0.878, 0.6298, 0.3966], ["Si", 0.0051, 0.2525, 0.3515], ["Si", 0.2537, 0.0076, 0.3504], ["Si", 0.0051, 0.7538, 0.3519], ["Si", 0.243, 0.5014, 0.3518], ["Si", 0.5067, 0.2526, 0.3493], ["Si", 0.7464, 0.9995, 0.3493], ["Si", 0.5002, 0.7526, 0.3509], ["Si", 0.7526, 0.5046, 0.351], ["Si", 0.125, 0.125, 0.3059], ["Si", 0.375, 0.375, 0.3059], ["Si", 0.125, 0.625, 0.3059], ["Si", 0.375, 0.875, 0.3059], ["Si", 0.625, 0.125, 0.3059], ["Si", 0.875, 0.375, 0.3059], ["Si", 0.625, 0.625, 0.3059], ["Si", 0.875, 0.875, 0.3059], ["Si", 0.0, 0.0, 0.2622], ["Si", 0.25, 0.25, 0.2622], ["Si", 0.0, 0.5, 0.2622], ["Si", 0.25, 0.75, 0.2622], ["Si", 0.5, 0.0, 0.2622], ["Si", 0.75, 0.25, 0.2622], ["Si", 0.5, 0.5, 0.2622], ["Si", 0.75, 0.75, 0.2622], ["Si", 0.125, 0.375, 0.2185], ["Si", 0.375, 0.125, 0.2185], ["Si", 0.125, 0.875, 0.2185], ["Si", 0.375, 0.625, 0.2185], ["Si", 0.625, 0.375, 0.2185], ["Si", 0.875, 0.125, 0.2185], ["Si", 0.625, 0.875, 0.2185], ["Si", 0.875, 0.625, 0.2185], ["Si", 0.0, 0.25, 0.1748], ["Si", 0.25, 0.0, 0.1748], ["Si", 0.0, 0.75, 0.1748], ["Si", 0.25, 0.5, 0.1748], ["Si", 0.5, 0.25, 0.1748], ["Si", 0.75, 0.0, 0.1748], ["Si", 0.5, 0.75, 0.1748], ["Si", 0.75, 0.5, 0.1748], ["Si", 0.125, 0.125, 0.1311], ["Si", 0.375, 0.375, 0.1311], ["Si", 0.125, 0.625, 0.1311], ["Si", 0.375, 0.875, 0.1311], ["Si", 0.625, 0.125, 0.1311], ["Si", 0.875, 0.375, 0.1311], ["Si", 0.625, 0.625, 0.1311], ["Si", 0.875, 0.875, 0.1311], ["Si", 0.9983, 1.0, 0.0876], ["Si", 0.2428, 0.2528, 0.0886], ["Si", 0.0097, 0.49, 0.0832], ["Si", 0.2437, 0.7494, 0.0848], ["Si", 0.5085, 0.9905, 0.0922], ["Si", 0.7485, 0.2543, 0.0907], ["Si", 0.4987, 0.5054, 0.0882], ["Si", 0.7593, 0.742, 0.0849], ["Si", 0.1325, 0.358, 0.034], ["Si", 0.3754, 0.1176, 0.0568], ["Si", 0.1211, 0.8852, 0.0404], ["Si", 0.3676, 0.6126, 0.0418], ["Si", 0.6367, 0.3884, 0.0478], ["Si", 0.8591, 0.1204, 0.0485], ["Si", 0.6279, 0.8726, 0.0458], ["Si", 0.8837, 0.6107, 0.0382], ["Si", 0.9687, 0.2369, 0.0009], ["Si", 0.2921, 0.9902, 0.0051], ["Si", 0.9958, 0.7538, 0.9973], ["Si", 0.3062, 0.4467, 0.992], ["Si", 0.5017, 0.249, 0.0213], ["Si", 0.6967, 0.0427, 0.0049], ["Si", 0.481, 0.7639, 0.0077], ["Si", 0.7765, 0.4594, 0.9931], ["O", 0.6637, 0.6463, 0.6168], ["O", 0.972, 0.5238, 0.491], ["O", 0.5753, 0.292, 0.7962], ["O", 0.3838, 0.8746, 0.9952], ["O", 0.7949, 0.2118, 0.6121], ["O", 0.2897, 0.7963, 0.554], ["Hf", 0.135, 0.4009, 0.8097], ["O", 0.3292, 0.543, 0.6902], ["O", 0.9764, 0.1386, 0.9608], ["O", 0.2564, 0.4517, 0.8581], ["O", 0.1778, 0.6701, 0.825], ["Si", 0.3446, 0.3949, 0.8969], ["O", 0.7364, 0.1792, 0.4804], ["O", 0.9864, 0.1512, 0.7397], ["O", 0.9237, 0.0364, 0.6642], ["O", 0.595, 0.4254, 0.5892], ["O", 0.8965, 0.6761, 0.7321], ["O", 0.2656, 0.0536, 0.8775], ["O", 0.7169, 0.0305, 0.5531], ["Si", 0.8951, 0.2475, 0.866], ["O", 0.1594, 0.054, 0.6989], ["Si", 0.4498, 0.5975, 0.6659], ["O", 0.7299, 0.4775, 0.9432], ["O", 0.5247, 0.8512, 0.7627], ["O", 0.7127, 0.7387, 0.4825], ["O", 0.6413, 0.0503, 0.6535], ["O", 0.7259, 0.0157, 0.9554], ["O", 0.8792, 0.3513, 0.9877], ["O", 0.8303, 0.6187, 0.8869], ["O", 0.3815, 0.3975, 0.4475], ["Hf", 0.6706, 0.0365, 0.8964], ["O", 0.9016, 0.382, 0.8892], ["Si", 0.5182, 0.3006, 0.5789], ["O", 0.3212, 0.8902, 0.7175], ["Si", 0.6323, 0.2301, 0.7523], ["Hf", 0.8314, 0.7893, 0.9069], ["O", 0.5576, 0.4961, 0.6692], ["Si", 0.9046, 0.2729, 0.5858], ["O", 0.008, 0.4862, 0.7752], ["O", 0.4067, 0.0887, 0.6823], ["Si", 0.9281, 0.7164, 0.5882], ["Si", 0.3099, 0.2074, 0.5356], ["O", 0.7686, 0.8659, 0.7631], ["O", 0.5297, 0.7131, 0.962], ["Si", 0.8875, 0.196, 0.774], ["O", 0.2649, 0.4815, 0.7732], ["Si", 0.9353, 0.4814, 0.6428], ["O", 0.8709, 0.3664, 0.5466], ["Si", 0.5632, 0.4033, 0.8322], ["O", 0.4771, 0.3672, 0.8738], ["Si", 0.5467, 0.7049, 0.5918], ["O", 0.4282, 0.6377, 0.6164], ["Si", 0.0647, 0.0952, 0.5318], ["O", 0.5303, 0.8507, 0.5965], ["O", 0.4306, 0.612, 0.8843], ["O", 0.5849, 0.2274, 0.5406], ["Si", 0.9874, 0.0535, 0.918], ["O", 0.312, 0.2048, 0.4835], ["O", 0.788, 0.4578, 0.6435], ["O", 0.5523, 0.0322, 0.4872], ["O", 0.8371, 0.0726, 0.7993], ["O", 0.8783, 0.7959, 0.9668], ["O", 0.4909, 0.0685, 0.907], ["Si", 0.9977, 0.5659, 0.7315], ["O", 0.5915, 0.1501, 0.9969], ["Hf", 0.2318, 0.0636, 0.8176], ["O", 0.9385, 0.2771, 0.8156], ["Si", 0.6552, 0.5007, 0.6292], ["Si", 0.2638, 0.5816, 0.7343], ["O", 0.0195, 0.0821, 0.4817], ["O", 0.3789, 0.322, 0.5592], ["O", 0.8622, 0.8428, 0.6019], ["Si", 0.9051, 0.8075, 0.7564], ["O", 0.9904, 0.3633, 0.6164], ["O", 0.4901, 0.7232, 0.6914], ["Si", 0.7853, 0.4793, 0.8937], ["O", 0.1843, 0.2333, 0.8027], ["O", 0.7766, 0.2715, 0.7523], ["O", 0.5699, 0.2478, 0.7059], ["O", 0.2723, 0.9388, 0.6359], ["Si", 0.1547, 0.8143, 0.534], ["O", 0.9683, 0.6206, 0.6274], ["Si", 0.0819, 0.7803, 0.8297], ["O", 0.8729, 0.3585, 0.4472], ["Si", 0.8596, 0.502, 0.5256], ["O", 0.1036, 0.7216, 0.9609], ["O", 0.5032, 0.2298, 0.6241], ["O", 0.1716, 0.7719, 0.4837], ["O", 0.2827, 0.8096, 0.9124], ["O", 0.2946, 0.0697, 0.961], ["O", 0.3755, 0.8875, 0.4563], ["Hf", 0.7902, 0.0246, 0.615], ["O", 0.1366, 0.9124, 0.8168], ["Hf", 0.3708, 0.9273, 0.5841], ["O", 0.7628, 0.1859, 0.8759], ["O", 0.4102, 0.3376, 0.9932], ["Hf", 0.3585, 0.6149, 0.8257], ["O", 0.8526, 0.6184, 0.5576], ["O", 0.9913, 0.9083, 0.7334], ["O", 0.6342, 0.0796, 0.7557], ["Si", 0.6509, 0.1119, 0.5172], ["O", 0.0095, 0.1583, 0.881], ["O", 0.3075, 0.4756, 0.9403], ["Si", 0.426, 0.7945, 0.73], ["O", 0.5584, 0.6668, 0.5423], ["O", 0.8804, 0.8893, 0.4544], ["O", 0.4008, 0.0266, 0.8015], ["Hf", 0.4625, 0.7708, 0.9065], ["Si", 0.3475, 0.1132, 0.9149], ["O", 0.0419, 0.7768, 0.882], ["O", 0.8745, 0.9717, 0.8962], ["O", 0.3706, 0.0832, 0.5541], ["Si", 0.5371, 0.1504, 0.6663], ["Si", 0.289, 0.9978, 0.6825], ["O", 0.6291, 0.9647, 0.8264], ["O", 0.4385, 0.8042, 0.8383], ["O", 0.6546, 0.8408, 0.8982], ["O", 0.1626, 0.2032, 0.5429], ["O", 0.0905, 0.9535, 0.9315], ["Si", 0.0105, 0.036, 0.7051], ["O", 0.9799, 0.472, 0.6924], ["O", 0.1303, 0.6365, 0.7258], ["O", 0.9514, 0.7713, 0.8051], ["O", 0.9581, 0.1397, 0.5653], ["O", 0.3521, 0.6873, 0.7584], ["Si", 0.7208, 0.9918, 0.7837], ["Si", 0.4916, 0.9137, 0.8083], ["O", 0.0518, 0.7398, 0.5592], ["O", 0.5032, 0.5179, 0.8074], ["O", 0.1244, 0.9614, 0.5417], ["O", 0.3115, 0.2571, 0.9126], ["Si", 0.1391, 0.8142, 0.9216], ["Si", 0.6331, 0.6241, 0.5007], ["O", 0.6927, 0.4393, 0.8554], ["O", 0.5272, 0.5851, 0.4678], ["O", 0.7238, 0.5064, 0.5036]]}, "structure_after_r2scan": {"lattice_angstrom": [[10.88, 0.0, 0.0], [0.0, 10.88, 0.0], [0.0, 0.0, 31.118]], "sites_fractional": [["Si", 0.9729, 0.9991, 0.4379], ["Si", 0.296, 0.2756, 0.4356], ["Si", 0.967, 0.471, 0.4388], ["Si", 0.2592, 0.7932, 0.4399], ["Si", 0.485, 0.9807, 0.4401], ["Si", 0.7646, 0.2559, 0.4345], ["Si", 0.4755, 0.4969, 0.427], ["Si", 0.7779, 0.7831, 0.437], ["Si", 0.1272, 0.3727, 0.3993], ["Si", 0.3864, 0.1253, 0.3931], ["Si", 0.1222, 0.8932, 0.395], ["Si", 0.3565, 0.6396, 0.3924], ["Si", 0.625, 0.3767, 0.3933], ["Si", 0.8698, 0.1248, 0.3894], ["Si", 0.6248, 0.8758, 0.3947], ["Si", 0.8779, 0.6279, 0.3957], ["Si", 0.0041, 0.2516, 0.3505], ["Si", 0.2527, 0.0061, 0.3497], ["Si", 0.0045, 0.7532, 0.3513], ["Si", 0.2431, 0.5, 0.3506], ["Si", 0.5053, 0.251, 0.3486], ["Si", 0.7454, 0.9976, 0.3484], ["Si", 0.4988, 0.7508, 0.3501], ["Si", 0.7519, 0.5035, 0.3503], ["Si", 0.125, 0.125, 0.3059], ["Si", 0.375, 0.375, 0.3059], ["Si", 0.125, 0.625, 0.3059], ["Si", 0.375, 0.875, 0.3059], ["Si", 0.625, 0.125, 0.3059], ["Si", 0.875, 0.375, 0.3059], ["Si", 0.625, 0.625, 0.3059], ["Si", 0.875, 0.875, 0.3059], ["Si", 0.0, 0.0, 0.2622], ["Si", 0.25, 0.25, 0.2622], ["Si", 0.0, 0.5, 0.2622], ["Si", 0.25, 0.75, 0.2622], ["Si", 0.5, 0.0, 0.2622], ["Si", 0.75, 0.25, 0.2622], ["Si", 0.5, 0.5, 0.2622], ["Si", 0.75, 0.75, 0.2622], ["Si", 0.125, 0.375, 0.2185], ["Si", 0.375, 0.125, 0.2185], ["Si", 0.125, 0.875, 0.2185], ["Si", 0.375, 0.625, 0.2185], ["Si", 0.625, 0.375, 0.2185], ["Si", 0.875, 0.125, 0.2185], ["Si", 0.625, 0.875, 0.2185], ["Si", 0.875, 0.625, 0.2185], ["Si", 0.0, 0.25, 0.1748], ["Si", 0.25, 0.0, 0.1748], ["Si", 0.0, 0.75, 0.1748], ["Si", 0.25, 0.5, 0.1748], ["Si", 0.5, 0.25, 0.1748], ["Si", 0.75, 0.0, 0.1748], ["Si", 0.5, 0.75, 0.1748], ["Si", 0.75, 0.5, 0.1748], ["Si", 0.125, 0.125, 0.1311], ["Si", 0.375, 0.375, 0.1311], ["Si", 0.125, 0.625, 0.1311], ["Si", 0.375, 0.875, 0.1311], ["Si", 0.625, 0.125, 0.1311], ["Si", 0.875, 0.375, 0.1311], ["Si", 0.625, 0.625, 0.1311], ["Si", 0.875, 0.875, 0.1311], ["Si", 0.9988, 0.9995, 0.0869], ["Si", 0.2442, 0.2509, 0.0881], ["Si", 0.009, 0.4893, 0.0825], ["Si", 0.2445, 0.7478, 0.0841], ["Si", 0.5083, 0.9905, 0.0916], ["Si", 0.7491, 0.254, 0.0902], ["Si", 0.5003, 0.5045, 0.0875], ["Si", 0.7587, 0.7426, 0.0843], ["Si", 0.1327, 0.3565, 0.0331], ["Si", 0.376, 0.1164, 0.0552], ["Si", 0.1224, 0.8844, 0.0389], ["Si", 0.3682, 0.6108, 0.0403], ["Si", 0.637, 0.3868, 0.0462], ["Si", 0.8591, 0.1199, 0.0474], ["Si", 0.6271, 0.8725, 0.0441], ["Si", 0.8826, 0.6098, 0.0368], ["Si", 0.9684, 0.2362, 0.9996], ["Si", 0.2936, 0.9881, 0.0033], ["Si", 0.9964, 0.7528, 0.996], ["Si", 0.3066, 0.4436, 0.9908], ["Si", 0.502, 0.2477, 0.0192], ["Si", 0.6963, 0.0435, 0.0037], ["Si", 0.4803, 0.7628, 0.0058], ["Si", 0.7777, 0.4568, 0.9916], ["O", 0.6638, 0.6369, 0.6147], ["O", 0.974, 0.5177, 0.4891], ["O", 0.5768, 0.2963, 0.7926], ["O", 0.3853, 0.8738, 0.9896], ["O", 0.786, 0.2062, 0.609], ["O", 0.2895, 0.7947, 0.5525], ["Hf", 0.1347, 0.3997, 0.808], ["O", 0.3241, 0.5434, 0.6873], ["O", 0.978, 0.1384, 0.9591], ["O", 0.253, 0.4541, 0.8565], ["O", 0.1769, 0.6732, 0.8215], ["Si", 0.3427, 0.3964, 0.8952], ["O", 0.7343, 0.1777, 0.4778], ["O", 0.9865, 0.146, 0.7359], ["O", 0.9216, 0.0343, 0.6601], ["O", 0.5903, 0.4166, 0.5883], ["O", 0.8935, 0.6726, 0.7294], ["O", 0.2662, 0.0539, 0.8758], ["O", 0.7139, 0.0264, 0.5497], ["Si", 0.894, 0.2461, 0.8633], ["O", 0.1578, 0.0504, 0.6928], ["Si", 0.446, 0.5959, 0.6635], ["O", 0.7296, 0.4758, 0.9413], ["O", 0.5216, 0.848, 0.7602], ["O", 0.714, 0.735, 0.4813], ["O", 0.6385, 0.0428, 0.6511], ["O", 0.7284, 0.0178, 0.9537], ["O", 0.8809, 0.3497, 0.9837], ["O", 0.828, 0.6201, 0.8852], ["O", 0.3823, 0.3941, 0.4468], ["Hf", 0.6691, 0.0372, 0.8955], ["O", 0.8985, 0.3826, 0.885], ["Si", 0.5136, 0.2926, 0.5767], ["O", 0.318, 0.8873, 0.7148], ["Si", 0.6348, 0.2307, 0.7495], ["Hf", 0.828, 0.7901, 0.9064], ["O", 0.5515, 0.4924, 0.6674], ["Si", 0.899, 0.2662, 0.584], ["O", 0.0063, 0.4845, 0.774], ["O", 0.4073, 0.0891, 0.6836], ["Si", 0.9271, 0.7077, 0.5862], ["Si", 0.3032, 0.2015, 0.5333], ["O", 0.7677, 0.8657, 0.7585], ["O", 0.5298, 0.7095, 0.9602], ["Si", 0.89, 0.1913, 0.7711], ["O", 0.2614, 0.4783, 0.7705], ["Si", 0.9293, 0.4727, 0.6421], ["O", 0.8713, 0.3596, 0.5443], ["Si", 0.5606, 0.4061, 0.8293], ["O", 0.472, 0.3673, 0.8698], ["Si", 0.5494, 0.6969, 0.5889], ["O", 0.4282, 0.6359, 0.6137], ["Si", 0.059, 0.0869, 0.5308], ["O", 0.5385, 0.8439, 0.5917], ["O", 0.4313, 0.6112, 0.8825], ["O", 0.5815, 0.2231, 0.5379], ["Si", 0.9865, 0.0529, 0.9165], ["O", 0.2979, 0.2051, 0.4815], ["O", 0.7823, 0.448, 0.6434], ["O", 0.55, 0.0296, 0.4843], ["O", 0.8387, 0.0682, 0.796], ["O", 0.8789, 0.7982, 0.9656], ["O", 0.4899, 0.0713, 0.9053], ["Si", 0.9944, 0.5622, 0.7298], ["O", 0.5913, 0.1497, 0.9939], ["Hf", 0.2333, 0.0644, 0.8163], ["O", 0.9408, 0.2719, 0.8128], ["Si", 0.6507, 0.4923, 0.628], ["Si", 0.2604, 0.5792, 0.7321], ["O", 0.0152, 0.0803, 0.4805], ["O", 0.3739, 0.3142, 0.5574], ["O", 0.8608, 0.8352, 0.5987], ["Si", 0.904, 0.8057, 0.7526], ["O", 0.9839, 0.3545, 0.6156], ["O", 0.4867, 0.7216, 0.6887], ["Si", 0.7829, 0.4803, 0.8916], ["O", 0.1875, 0.2336, 0.7998], ["O", 0.7797, 0.2688, 0.7498], ["O", 0.576, 0.2462, 0.7023], ["O", 0.2871, 0.9398, 0.6327], ["Si", 0.1531, 0.8069, 0.5327], ["O", 0.9615, 0.6112, 0.6258], ["Si", 0.0802, 0.7827, 0.8271], ["O", 0.8728, 0.3551, 0.4446], ["Si", 0.8605, 0.4951, 0.523], ["O", 0.1004, 0.7192, 0.9582], ["O", 0.4981, 0.2184, 0.6214], ["O", 0.172, 0.7655, 0.4824], ["O", 0.2788, 0.8057, 0.9086], ["O", 0.2934, 0.0709, 0.9595], ["O", 0.3747, 0.8836, 0.4544], ["Hf", 0.787, 0.0187, 0.6113], ["O", 0.1353, 0.9155, 0.8147], ["Hf", 0.3794, 0.9231, 0.5801], ["O", 0.7614, 0.1842, 0.872], ["O", 0.4112, 0.3345, 0.9898], ["Hf", 0.3566, 0.6161, 0.8246], ["O", 0.852, 0.6112, 0.555], ["O", 0.9908, 0.9032, 0.7281], ["O", 0.6339, 0.0801, 0.7538], ["Si", 0.6483, 0.1092, 0.5138], ["O", 0.0076, 0.1577, 0.8792], ["O", 0.3064, 0.4757, 0.9387], ["Si", 0.4227, 0.7916, 0.7276], ["O", 0.5591, 0.6547, 0.5399], ["O", 0.879, 0.8873, 0.4524], ["O", 0.401, 0.0238, 0.7997], ["Hf", 0.4602, 0.77, 0.9058], ["Si", 0.3463, 0.115, 0.9136], ["O", 0.0389, 0.7766, 0.8791], ["O", 0.8741, 0.9705, 0.8941], ["O", 0.3687, 0.0762, 0.5488], ["Si", 0.5372, 0.1454, 0.6646], ["Si", 0.2913, 0.9966, 0.6799], ["O", 0.6303, 0.9596, 0.8232], ["O", 0.4386, 0.8025, 0.8367], ["O", 0.6512, 0.8433, 0.8969], ["O", 0.1577, 0.1927, 0.5435], ["O", 0.0901, 0.9523, 0.9287], ["Si", 0.0099, 0.0322, 0.7007], ["O", 0.9762, 0.4653, 0.6914], ["O", 0.1265, 0.6325, 0.7231], ["O", 0.952, 0.7729, 0.8012], ["O", 0.9522, 0.131, 0.5645], ["O", 0.3486, 0.6849, 0.7558], ["Si", 0.7207, 0.9898, 0.7808], ["Si", 0.492, 0.9103, 0.8062], ["O", 0.0546, 0.7282, 0.5589], ["O", 0.4989, 0.5195, 0.8041], ["O", 0.1142, 0.9514, 0.5397], ["O", 0.3093, 0.2581, 0.9099], ["Si", 0.1362, 0.8124, 0.9191], ["Si", 0.6354, 0.618, 0.4979], ["O", 0.6884, 0.4432, 0.8534], ["O", 0.5299, 0.5832, 0.4645], ["O", 0.7258, 0.4997, 0.5]]}, "definitions": "The barrier for holes is the channel's valence edge less the insulator's, and that for electrons is the insulator's conduction edge less the channel's. By our own rule, the glass's valence edge passes over one filled level for every 20 anions, which in oxides usually puts it 0.2 to 0.7 eV under the highest, and with nitrogen can put it further. Its conduction edge passes over up to as many empty levels that are spread over fewer than ten atoms.", "run_times": ["r²SCAN and HSE06 on the channel's crystal in our DFT code (8 atoms): 26 s on 16 vCPUs (Intel Xeon).", "melt, quench and vibrations of the glass with PET-MAD, 6 runs (105 atoms): 878 to 936 s each on 4 vCPUs (Intel Xeon).", "r²SCAN relaxation of the glass in our DFT code, 6 runs (105 atoms): 92 to 231 s each on 16 vCPUs (AMD EPYC, Intel Xeon).", "levels of the glass in our DFT code, once with HSE06 and twice with dielectric-dependent PBE0, 6 runs (105 atoms): 227 to 608 s each on 16 vCPUs (AMD EPYC, Intel Xeon).", "melt and quench of the insulator on the channel with PET-MAD, 10 runs (224 atoms): 897 to 1,647 s each on 16 vCPUs (AMD EPYC).", "r²SCAN relaxation of the stack in our DFT code, 10 runs (224 atoms): 97 to 243 s each on 16 vCPUs (AMD EPYC, Intel Xeon)."]}